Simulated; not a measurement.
{"formula": "Ba2SrWO6", "space_group": "R-3", "property": "spin–orbit splittings at the band edges", "method": {"name": "r²SCAN with spin–orbit coupling", "program": "dft", "known_error": "In our tests on 11 semiconductors with no atom heavier than tellurium, r²SCAN's split-off energies were typically 5% under the measured ones (in Carrier and Wei, arXiv:cond-mat/0403409), while its gaps are usually too narrow, and its spin splittings have had only one test against measurement (Sakano et al., arXiv:1205.3005)."}, "notes": ["The bands, and so the gap, were made self-consistent with spin–orbit coupling, with no atom moved.", "The crystal has an inversion, which with time reversal keeps every level twofold, so no band's spins are split.", "Coordinates of k are in the reciprocal axes of the conventional cell.", "The remaining notes are on the crystal's structure and ground state.", "In a wide-gap oxide of Ti, V, Nb, Ta, Mo or W, the gap in r²SCAN is typically 0 to 15% below the measured edge of absorption, by our tests."], "structure": {"cell": {"a": 6.124, "c": 14.635}, "sites": [["Ba", "6c", 0, 0, 0.2525], ["Sr", "3a", 0, 0, 0], ["W", "3b", 0, 0, 0.5], ["O", "18f", 0.0443, 0.4613, 0.2426]], "relaxed_in": "r²SCAN", "starting_structure": "a calculated one from the Materials Project"}, "values": {"r²SCAN_gap_without_the_coupling_eV": 3.46, "r²SCAN_gap_with_the_coupling_eV": 3.43, "valence_top_at": "near k = (0.1, 0.43, 0.9)", "conduction_bottom_at": "zone-boundary point k = (0, 0.5, 1)", "valence_spin_splitting_meV": 0, "valence_spin_splitting_coefficient_α_eV_Å": 0, "conduction_spin_splitting_meV": 0, "conduction_spin_splitting_coefficient_α_eV_Å": 0}, "ground_state": {"method": "r²SCAN", "program": "dft", "energy_above_hull_meV_per_atom": 0, "magnetic_order": "none"}, "notes_on_the_results": {"notes": ["Without the coupling, neither edge is a threefold level that lies clear of the other bands, so no split-off energy is given."]}, "run_times": {"this_property": ["r²SCAN+SOC single point with band energies (10 atoms, 4×4×4 k-mesh, with a search for the band edges): 45 s on 16 vCPUs (AMD EPYC)."]}}